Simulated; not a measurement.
{"formula": "CaGe2O5", "space_group": "C2/c", "property": "point defect", "of": {"defect": "Ca vacancy"}, "method": {"name": "r²SCAN supercell at one k-point, searched from several starting structures in PBEsol, corrected for its size, and set against HSE06's band edges", "program": "VASP 6.6.1, with our DFT code for the band edges and the permittivity, and pydefect 0.10.1 for the correction"}, "notes": ["Charges from +2 to −2 were calculated, in a supercell of 80 atoms whose images lie 9.8 Å apart. There, at one mean-value k-point, away from Γ, VASP relaxed 39 defect structures with PBEsol, and then, with r²SCAN, the best at each charge that the defect held. A relaxation stops, often at its first step in the second functional, once it is predicted to gain under 4 meV more in the first or 8 meV in the second, and that gain is counted. One that runs out of steps may have up to 50 meV left. The size correction (after Kumagai and Oba) uses a static permittivity of 10.7 to 12.2 by axis.", "The remaining notes are on the crystal's structure and ground state.", "A measured crystal that otherwise matches it is reported with a distortion to a lower symmetry, which the calculated one lacks.", "The gap in r²SCAN is typically 20 to 30% too narrow, by our tests."], "caution": "Some of these results are doubtful; see the notes after them.", "values": {"host_band_gap_eV": 4.63, "stable_charges": null, "transition_levels": [{"charges": "+2/+1", "above_valence_band_eV": 0.18, "below_conduction_band_eV": 4.45}, {"charges": "+1/0", "above_valence_band_eV": null, "below_conduction_band_eV": null}, {"charges": "0/-1", "above_valence_band_eV": null, "below_conduction_band_eV": null}, {"charges": "-1/-2", "above_valence_band_eV": 1.6, "below_conduction_band_eV": 3.03}], "formation_energy_with_fermi_level_at_valence_band_top_eV": {"+2": 3.87, "+1": 4.05, "0": null, "-1": 5.23, "-2": 6.83}, "formation_energy_with_fermi_level_in_mid_gap_eV": 2.2, "growth_for_these_energies": {"favours_the_defect": "most", "chemical_potentials_from_elements_at_0_K_eV": {"Ca": -6.26}, "in_equilibrium_with": ["O₂ gas at 1000 K and 1 bar", "solid GeO₂ from the Materials Project"]}, "opposite_growth": {"chemical_potentials_from_elements_at_0_K_eV": {"Ca": -4.3}, "in_equilibrium_with": ["elemental Ge", "solid CaGeO₃ from the Materials Project"], "adds_to_formation_energy_eV": 1.96}, "unpaired_electrons": {"+2": 0, "+1": 1, "0": 0, "-1": 1, "-2": 0}, "capture_of_a_carrier": {"charge_before": -1, "captures": "electron", "zero_phonon_line_eV": 3.03, "relaxation_energy_eV": 1.29, "mean_phonon_energy_meV": 60, "huang_rhys_factor": 21.3, "classical_barrier_to_nonradiative_capture_eV": 0.59, "emission_peak_if_radiative_eV": 1.74, "emission_width_at_300_K_eV": 0.72}}, "structure": {"cell": {"a": 6.558, "b": 8.786, "c": 6.887, "beta": 113.21}, "sites": [["Ca", "4e", 0, 0.3291, 0.25], ["Ge", "4a", 0, 0, 0], ["Ge", "4e", 0, 0.685, 0.25], ["O", "4e", 0, 0.0689, 0.25], ["O", "8f", 0.1055, 0.202, 0.6017], ["O", "8f", 0.1934, 0.44, 0.9267]], "relaxed_in": "r²SCAN", "starting_structure": "a calculated one from the Materials Project"}, "ground_state": {"method": "r²SCAN", "program": "our DFT code", "energy_above_hull_meV_per_atom": 0, "magnetic_order": "none"}, "notes_on_the_results": {"notes": ["Aligned by the mean electrostatic potential, HSE06's valence-band top lies 0.84 eV below r²SCAN's, and its conduction-band bottom 0.33 eV above r²SCAN's, whose gap is 3.46 eV with the supercell's settings. Unless it is said below, a deep level stays put while those edges move, so its depth changes by that edge's shift.", "At a charge of −2, its 7 nearest O (at first 2.29 to 2.50 Å away) move by up to 0.2 Å outwards. At a charge of −1, with one unpaired electron and 76% of the atoms' spin on one O, its 7 nearest O (at first 2.29 to 2.50 Å away) move by up to 0.2 Å outwards. At a charge of +1, with one unpaired electron and 85% of the atoms' spin on two O, one O atom nearby moves 1.2 Å, and then has 1 O at 1.33 Å, while one other O atom moves 0.6 Å. At a charge of +2, one O atom nearby moves 1.9 Å towards the site, and then has 2 O at 1.49 Å.", "At a charge of −1 the defect can capture an electron from the conduction-band bottom, which frees 3.03 eV. The atoms then move, by 2.2 amu^½ Å in mass-weighted distance, and give 1.29 eV to phonons, so the emission peaks at 1.74 eV. Of that relaxation, 0.34 eV is the correction for the cell's size, mostly for the ions' polarisation beyond it. The motion and its forces are only those within the cell. By the forces that set off that motion, the phonons' mean energy is 60 meV, and so the Huang–Rhys factor is 21. That makes the band 0.66 eV wide at half its height in the cold, and 0.72 eV at 300 K. The two states' parabolas cross 0.59 eV up, which is the classical barrier to capture without light. Any error in HSE06's gap passes into these energies. Stiff modes rule the phonons' mean energy, so the Huang–Rhys factor is a lower bound. In our tests in GaN, this method's emission peaks were 0.15 to 0.9 eV too low.", "At a charge of 0 or above, the vacancy's holes can bond the anions around it in many ways. So further starting structures brought those anions together, or moved one towards the empty site. The most promising new structures, if any, were also relaxed in r²SCAN, and count where it finds them clearly lower. A still lower one isn't ruled out. That near the valence-band top, and at so high a charge, (+2/+1) may not lie in the gap at all, given the error of the correction for the cell's size.", "The closed shell at a charge of 0 came out unstable beside a stable open one, from whose structure it wasn't started. So a lower form or spin of it may have been missed, and its energy and levels aren't settled. With the Fermi level at the valence-band top, Ge on Ca's site and a distant vacancy of Ge together cost 2.8 eV less, so there this vacancy may turn into such a pair.", "These numbers aren't settled, and are only for information. The charges that came out stable are +2, +1, −1 and −2. With the Fermi level at the valence-band top, the formation energy came out at 4.91 eV at a charge of 0. Counted from the valence-band top, the runs put the level (+1/−1) at 0.59 eV.", "O₂ is taken as no richer than at 1000 K and 1 bar, and all else is at 0 K. With the Fermi level less than 1.21 eV below the conduction-band bottom its energy is below zero, so it would form until it had pushed the Fermi level back.", "The level (+2/+1) lies inside r²SCAN's own valence band, and would leave the gap if it moved with that edge to HSE06's. By this method, the last hole at a charge of +2 is bound hardly more deeply, if at all, than one that traps itself in the perfect crystal, which gains 0.87 eV with its self-interaction avoided. So it may belong or pass to the host, and that charge may not be stable. Its structure at a charge of 0 isn't described here, and may differ by bonds that are broken or made. Only the nearest neighbours are listed, so longer bonds may be left out. HSE06 often makes so wide a gap too narrow, by a few tenths of an eV or, in the widest, by over 2 eV, so levels may lie further from one edge or both than is given, and one just inside the true gap may be missed. The edges' error also passes into the formation energies of charged states, and of those with a shallow or localised carrier.", "Another form of this crystal is 2 meV per atom lower, so this one may be unstable to a distortion that this supercell can't hold."], "on_the_method": {"known_error": "This sort of defect wasn't checked systematically, but donors' levels deeper than 0.1 eV were 0.4 eV from measured ones on average, and anion vacancies' 0.6 eV; formation energies were 0.5 eV off for Schottky and Frenkel pairs, nearly all in halides, and a like calculation of neutral oxygen vacancies was 0.8 eV off."}}, "run_times": {"this_property": ["Our DFT code, r²SCAN single point (16 atoms, 48 k-points): 11 s on 4 vCPUs (Intel Xeon).", "Our DFT code, HSE06 single point with band energies (16 atoms, 30 k-points, bands at 1 k-point): 35 s on 16 vCPUs (Intel Xeon).", "Our DFT code, r²SCAN single point with band energies (16 atoms, 135 k-points, bands at 4 k-points): 22 s on 4 vCPUs (Intel Xeon).", "Our DFT code, r²SCAN DFPT Γ-point phonons, permittivity and Born charges with their ground state (16 atoms, 48 k-points, further k-points of its own for the field's response): 35 s on 16 vCPUs (AMD EPYC).", "pydefect, finite-size charge corrections, 36 runs: 1 to 3 s each on 4 vCPUs, summing to 90 s.", "Its runs, timed or not, include those on the perfect crystal, and any on an element, but not those behind its hull of competing phases."]}}